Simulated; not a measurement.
{"formula": "GaVO4", "space_group": "C2/m", "property": "point defect", "of": {"defect": "Sm on Ga's site"}, "method": {"name": "HSE06 supercell at one k-point, with the atoms held where r²SCAN left them after a search in PBEsol, and corrected for its size, with the 4f electrons of Sm held in the core, as many as Sm³⁺ has", "program": "VASP 6.6.1, with our DFT code for the band gap and the permittivities, and pydefect 0.10.1 for the correction", "known_error": "This sort of defect wasn't checked systematically, but donors' levels deeper than 0.1 eV were 0.3 eV from measured ones on average, and anion vacancies' 0.5 eV; any level at which the 4f shell of Sm gains or loses an electron is missing, and so is any charge that needs one."}, "notes": ["Charges from +2 to −2 were calculated, in a supercell of 96 atoms whose images lie 9.8 Å apart. There, at one mean-value k-point, away from Γ, VASP relaxed 19 defect structures with PBEsol, and then, with r²SCAN, the best at each charge that the defect held. A relaxation stops, often at its first step in the second functional, once it is predicted to gain under 4 meV more in the first or 8 meV in the second, and that gain is counted. One that runs out of steps may have up to 50 meV left. The size correction (after Kumagai and Oba) uses a static permittivity of 16 to 75 by axis.", "The 4f electrons of Sm are held in the core, so any band edge, level or trapping that they would bring is left out.", "An electron that might trap itself beside it wasn't sought. This Sm has no valence electron left to give once the defect's charge is 0, so at +2 the further holes are on the host's atoms. Only the nearest neighbours are listed, so longer bonds may be left out.", "In such a compound of V, HSE06's gap may be too wide as well as too narrow, and the levels' depths err with it.", "The remaining notes are on the crystal's structure and ground state.", "In our tests on thirteen oxides of pentavalent V, the gap in r²SCAN was from 13% narrower than the measured one to 30% wider, and more often wider."], "caution": "Some of these results are doubtful; see the notes after them.", "structure": {"cell": {"a": 12.028, "b": 3.615, "c": 6.548, "beta": 107.58}, "sites": [["Ga", "4i", 0.1991, 0, 0.3076], ["V", "4i", 0.0996, 0, 0.7348], ["O", "4i", 0.0488, 0, 0.3491], ["O", "4i", 0.1366, 0, 0.9978], ["O", "4i", 0.2557, 0, 0.6515], ["O", "4i", 0.3712, 0, 0.3046]], "relaxed_in": "r²SCAN", "starting_structure": "a calculated one from the Alexandria database"}, "values": {"host_band_gap_eV": 3.71, "stable_charges": null, "transition_levels": [{"charges": "+2/+1", "above_valence_band_eV": null, "below_conduction_band_eV": null}, {"charges": "+1/0", "above_valence_band_eV": null, "below_conduction_band_eV": null}, {"charges": "0/-1", "above_valence_band_eV": null, "below_conduction_band_eV": null}]}, "ground_state": {"method": "r²SCAN", "program": "our DFT code", "energy_above_hull_meV_per_atom": 24, "magnetic_order": "none"}, "notes_on_the_results": {"notes": ["VASP then ran HSE06 on four of the defect's structures and on the perfect cell, with the atoms held. Those are the states that were stable in r²SCAN or might become so, and the hybrid hasn't tested any other charge. The valence-band top is the perfect cell's highest level, moved by r²SCAN's step from its k-point to the true top, and the gap of 3.7 eV is HSE06's by our DFT code.", "The study in r²SCAN has these doubts. At a charge of +1, but for the move of the valence-band top to HSE06's, holes are bound hardly more deeply than in the perfect crystal, if at all, and may lie on the host. So that charge isn't counted. At a charge of −1, but for the move of the conduction-band bottom to HSE06's, electrons are bound hardly more deeply than in the perfect crystal, if at all, and may lie on the host. So that charge isn't counted. Whether a charge more positive than 0 is stable isn't known, since that turns on an energy that this method can't give. Whether a charge more negative than 0 is stable isn't known, since that turns on an energy that this method can't give. The hybrid ran only on its structures, so a level beside a charge of +1 and −1 isn't settled here either.", "As the Fermi level rises through the gap, the defect's charge seems to go from +2 to +1, then 0, then −1. (+2/+1) isn't settled, and came out 0.46 eV above the valence-band top and 3.25 eV below the conduction-band bottom. (+1/0) isn't settled, and came out 0.94 eV above the valence-band top and 2.77 eV below the conduction-band bottom. (0/−1) isn't settled, and came out 2.79 eV above the valence-band top and 0.92 eV below the conduction-band bottom.", "Counting from the valence-band top, the study from r²SCAN's energies, in the same gap, has (+2/+1) at 0.23 eV; (+1/0) at 1.01 eV; (0/−1) at 2.94 eV. Not all of that study's levels are settled.", "At a charge of 0, it has 6 O at 2.13 to 2.44 Å, where Ga had 6 O at 1.88 to 2.15 Å, and lies 0.4 Å off the site. At a charge of −1, with one unpaired electron and 79% of the atoms' spin on one V, it has 6 O at 2.15 to 2.49 Å, where Ga had 6 O at 1.88 to 2.15 Å, and lies 0.4 Å off the site. At a charge of +1, with one unpaired electron and 57% of the atoms' spin on one O, it has 6 O at 2.17 to 2.55 Å, where Ga had 6 O at 1.88 to 2.15 Å, and lies 0.5 Å off the site, and one O atom has moved 0.8 Å away from the defect's site. At a charge of +2, it has 6 O at 2.16 to 2.61 Å, where Ga had 6 O at 1.88 to 2.15 Å, and lies 0.9 Å off the site, and one O atom has moved 1.1 Å off its site, and two O have formed a bond of 1.49 Å.", "At a charge of −1, HSE06 leaves a force of 1.9 eV/Å, net of any in the perfect cell, on an atom, so that state might gain up to some tenths of an eV by relaxing.", "The remaining notes are on the crystal's structure and ground state.", "The crystal lies 24 meV per atom above another structure of this formula, one built by analogy with a form of InVO₄, in space group Cmcm."]}, "run_times": {"this_property": ["Our DFT code, r²SCAN single point (12 atoms, 80 k-points): 9 s on 4 vCPUs (Intel Xeon).", "Our DFT code, HSE06 single point with band energies (12 atoms, 80 k-points, bands at 7 k-points): 1.8 min on 16 vCPUs (Intel Xeon).", "Our DFT code, r²SCAN single point with band energies (12 atoms, 196 k-points, bands at 4 k-points): 8 s on 4 vCPUs (Intel Xeon).", "Our DFT code, r²SCAN DFPT Γ-point phonons, permittivity and Born charges with their ground state (12 atoms, 108 k-points, further k-points of its own for the field's response): 27 s on 16 vCPUs (AMD EPYC).", "pydefect, finite-size charge corrections, 21 runs: 2 to 4 s each on 4 vCPUs, summing to 69 s.", "Its runs, timed or not, include those on the perfect crystal, and the semilocal search for the defect's structures."]}}